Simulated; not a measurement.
{"formula": "BaRh2F12", "space_group": "P-1", "property": "electric field gradients and quadrupole couplings", "method": {"name": "r²SCAN+rVV10", "program": "dft", "known_error": "In our tests on 74 crystals, none a known magnet or with a U, 83 quadrupole couplings lay typically 10% from the measured ones, but small ones can be far off, and in four salts with nearly degenerate d orbitals Fe's Mössbauer splittings were mostly 1.6 to 3 times too large."}, "notes": ["The gradients are for atoms at rest. Vzz is the tensor's principal value of largest size. A coupling is the size of eQVzz/h, for the isotope's tabulated quadrupole moment Q (Stone, IAEA, INDC(NDS)-0833, 2021). A site's number counts its element's sites in the structure's order.", "The gradients are those of the magnetic state, whose order, uneven filling of the orbitals or slight distortion can give a site a gradient or an asymmetry that the structure's symmetry forbids. Where it makes a site's atoms differ, the largest is given. An NQR line leaves out the hyperfine field of that order, which would split it.", "The remaining notes are on the crystal's structure and ground state.", "Without a U, the gap in r²SCAN+rVV10 of a compound with moments on an open d shell can be several times too narrow.", "r²SCAN+rVV10 can choose the wrong magnetic order, or give one to a crystal that really has none."], "caution": "Some of these results are doubtful; see the notes after them.", "structure": {"cell": {"a": 4.837, "b": 4.894, "c": 8.733, "alpha": 92.15, "beta": 101.95, "gamma": 97.28}, "sites": [["Ba", "1a", 0, 0, 0], ["Rh", "2i", 0.3125, 0.3946, 0.7238], ["F", "2i", 0.0444, 0.8254, 0.3061], ["F", "2i", 0.1541, 0.6783, 0.6216], ["F", "2i", 0.2242, 0.5344, 0.9108], ["F", "2i", 0.3326, 0.3762, 0.225], ["F", "2i", 0.3949, 0.2375, 0.5521], ["F", "2i", 0.4629, 0.1116, 0.8507]], "relaxed_in": "r²SCAN+rVV10", "starting_structure": "a calculated one from the Open Quantum Materials Database"}, "values": {"sites": {"Ba": {"Vzz_1e21_V_per_m2": -3.21, "asymmetry": 0.96, "Vzz_axis": "at 32° to its shortest bond (to F)", "isotope": "137Ba", "quadrupole_coupling_size_MHz": 18.3, "highest_NQR_line_MHz": 10.5}, "Rh": {"Vzz_1e21_V_per_m2": 22.0, "asymmetry": 0.04}, "F1": {"Vzz_1e21_V_per_m2": 18.3, "asymmetry": 0.4}, "F2": {"Vzz_1e21_V_per_m2": 19.5, "asymmetry": 0.66}, "F3": {"Vzz_1e21_V_per_m2": 15.0, "asymmetry": 0.16}, "F4": {"Vzz_1e21_V_per_m2": 17.8, "asymmetry": 0.52}, "F5": {"Vzz_1e21_V_per_m2": 15.4, "asymmetry": 0.05}, "F6": {"Vzz_1e21_V_per_m2": 15.8, "asymmetry": 0.25}}}, "ground_state": {"method": "r²SCAN+rVV10", "program": "dft", "energy_above_hull_meV_per_atom": 0, "magnetic_order": "antiferromagnetic", "kind_of_order_is_decided_in_this_method": false}, "notes_on_the_results": {"notes": ["Where the asymmetry is near 1, Vzz's sign and axis say little.", "The remaining notes are on the crystal's structure and ground state.", "The crystal's relaxation began in space group P1 with 15 atoms in the primitive cell, and ended within 0.03 Å of the higher symmetry of space group P-1.", "The magnetic order is undecided, since the lowest states are too close to rank with confidence.", "The ground state leaves out spin–orbit coupling, which is strong on Rh, and can change or remove the moments, and with them the order and any gap."]}, "run_times": {"this_property": ["r²SCAN+rVV10 single point with electric field gradients (30 atoms, 96 k-points, spin-polarised): 2.5 min on 16 vCPUs (AMD EPYC)."]}}